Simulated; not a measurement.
{"formula": "TaCoRuIr", "space_group": "Pmmm", "property": "Mössbauer parameters", "of": {"nucleus": "193Ir"}, "method": {"name": "r²SCAN", "program": "dft", "known_error": "These runs use the DFT code's usual PAW data, as the ground state did."}, "notes": ["The hyperfine field rests on the calculated magnetic order, leaves out its orbital and dipolar parts, which can be as large, and isn't given as a value. It has hardly been tested at this nucleus, and may be several times off.", "Spin–orbit coupling is left out, which can move the gradients at and beside Ta and Ir. In our tests it moved some heavy elements' by next to nothing, and Bi's in Bi₂Se₃ by over half.", "The gradients are those of the magnetic state, whose order, uneven filling of the orbitals or slight distortion can give a site a gradient or an asymmetry that the structure's symmetry forbids.", "The remaining notes are on the crystal's structure and ground state.", "r²SCAN puts the magnetic metals Cr, Fe and Co too low in energy beside many of their compounds, so one that has been made can seem unstable, most of all where that element is among its competing phases.", "r²SCAN can give a metal moments that are too large, or that the real one lacks, and can choose the wrong order."], "values": {"sites": {"Ir": {"isomer_shift_mm_per_s": 1.27, "quadrupole_splitting_mm_per_s": 1.72, "Vzz_1e21_V_per_m2": 10.9, "asymmetry": 0.4, "Vzz_axis": "along a", "contact_hyperfine_field_T": null}}}, "structure": {"cell": {"a": 3.727, "b": 3.863, "c": 3.869}, "sites": [["Ta", "1a", 0, 0, 0], ["Co", "1g", 0, 0.5, 0.5], ["Ru", "1f", 0.5, 0.5, 0], ["Ir", "1d", 0.5, 0, 0.5]], "relaxed_in": "r²SCAN", "starting_structure": "a calculated one from the Alexandria database"}, "ground_state": {"method": "r²SCAN", "program": "dft", "energy_above_hull_meV_per_atom": 58, "magnetic_order": "antiferromagnetic"}, "notes_on_the_results": {"notes": ["The parameters are for atoms at rest. Velocities are for the γ ray of 73 keV. The splitting has the sign of eQVzz, for the ground level's tabulated quadrupole moment Q of +751 mb (Stone, IAEA, INDC(NDS)-0833, 2021).", "At Ir the calculation gives a contact hyperfine field of zero.", "By Löwdin's projections in the DFT code, Ir's d orbitals hold 7.94 electrons, and dxy + dx²−y² − (dxz + dyz)/2 − dz² is −0.05, with z along the axis of Vzz. These counts move charge from anions to cations, so they compare only between sites with like neighbours, and to about 0.03 electron. A positive imbalance makes Vzz more positive, but uneven p orbitals, which aren't counted, often outweigh it.", "The isomer shift is against Ir metal, from the density at the nucleus by a straight line that is fitted to the measured shifts of 7 sites. So few sites make the known error itself unsure, and five of them are complex ions, which we calculated in salts of our own choice."]}, "run_times": {"this_property": ["r²SCAN single point with electric field gradients (8 atoms, 3,564 k-points, spin-polarised): 1.7 min on 16 vCPUs (Intel Xeon).", "r²SCAN single point with electric field gradients on a coarser k-mesh as a check (8 atoms, 1,716 k-points, spin-polarised): 2.1 min on 16 vCPUs (Intel Xeon).", "r²SCAN single point (8 atoms, 800 k-points, spin-polarised): 26 s on 16 vCPUs (AMD EPYC).", "Together these used 68 vCPU-minutes."]}}